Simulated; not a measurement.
{"formula": "Cr2VSe4", "space_group": "C2/m", "property": "refractive index and optical absorption", "method": {"name": "r²SCAN by independent particles, moved to HSE06's gap, without excitons, local fields, phonons or spin–orbit coupling", "program": "dft", "known_error": "We have no test on magnets, and in our tests on 54 other crystals with direct gaps over 1.2 eV, it missed the refractive index measured below the gap by 3% on average."}, "notes": ["HSE06 can open a false gap in a magnetic chalcogenide, pnictide or intermetallic compound of V, Cr, Fe, Co or Ni that is really a metal, or make a real gap far too wide: in one of our tests three times the measured one.", "The onsets share the error of HSE06's gap. In our tests on 44 magnetic insulators of 3d metals, HSE06 missed the measured gap, mostly an edge of absorption, by 0.7 eV on average, and was usually too wide.", "The remaining notes are on the crystal's structure and ground state.", "r²SCAN can choose the wrong magnetic order, or give one to a crystal that really has none."], "caution": "Some of these results are doubtful; see the notes after them.", "structure": {"cell": {"a": 13.459, "b": 3.613, "c": 6.381, "beta": 117.82}, "sites": [["Cr", "4i", 0.2546, 0, 0.271], ["V", "2a", 0, 0, 0], ["Se", "4i", 0.1268, 0, 0.4579], ["Se", "4i", 0.367, 0, 0.0338]], "relaxed_in": "r²SCAN", "starting_structure": "a calculated one from the Open Quantum Materials Database"}, "values": {"refractive_index_at_long_wavelengths": 3.29, "electronic_permittivity": 10.9, "refractive_index_at_589_nm": 4.13, "refractive_index_at_589_nm_by_polarisation": {"at 25° from a": 3.9, "at 46° from c": 3.97, "at 19° from b": 4.5}, "birefringence_at_long_wavelengths": 0.076, "birefringence_at_589_nm": 0.597, "abbe_number": null, "onset_of_direct_absorption_at_1_per_μm_eV": 1.59, "onset_above_band_gap_eV": 0.17, "onset_of_direct_absorption_at_10_per_μm_eV": 1.89, "direct_absorption_at_589_nm_per_μm": 23, "efficiency_of_an_ideal_solar_cell_0.5_μm_thick_by_direct_absorption_percent": 28.1}, "ground_state": {"method": "r²SCAN", "program": "dft", "energy_above_hull_meV_per_atom": 0, "magnetic_order": "antiferromagnetic"}, "notes_on_the_results": {"notes": ["Every transition is moved up by 0.86 eV, which makes the least direct gap 1.43 eV, as in HSE06. That is also its band gap, to within 0.02 eV.", "The transition across r²SCAN's least direct gap is weak: its Kane energy 2|p|²/m is 0.06 eV, as a mean over polarisations. The first transition at that point whose mean Kane energy is 1 eV or more lies 2.31 eV higher.", "Some polarisation reaches 1 per μm at 1.46 eV, and at 1.73 eV all of them do, a spread of 0.27 eV. The first polarisation lies at 44° from c and the last at 13° from b, 88° apart.", "Up to 8 eV, the mean ε₂, smoothed, has peaks of 11 at 3.0 eV and 10 at 3.9 eV.", "Light of 589 nm lies above the direct gap, so the index there is the real part of a complex one, which we haven't tested and which can change fast with the wavelength. The mean index doesn't rise from 656 nm to 486, where it is 4.33 and 3.57, so it has no Abbe number.", "Sunlight (AM1.5G) offers 32.1 mA/cm² above the band gap of 1.42 eV, of which a film 500 nm thick on a mirror, with no reflection at its front, absorbs 27.3. With only the radiative loss of a perfect absorber with that gap, a film's efficiency would be 28.1%. That is as uncertain as the absorption near the edge.", "The shift exceeds the gap that it corrects, so the strength of the absorption near the edge is uncertain. Where that absorption is strong, the index is uncertain too, even at long wavelengths. In a magnet one shift for all transitions is crude, and those within an ion's own shell, which colour many such crystals, are missing. Its magnetic order, with its orbitals, has less symmetry than the given structure, and so adds to any difference between polarisations. Domains, or warmth, would average that part out.", "The remaining notes are on the crystal's structure and ground state.", "In its magnetic order, a distortion strains the crystal by up to 0.3% and shifts atoms by up to 0.03 Å, which is averaged out in the structure that is given.", "Without a U, the gap in r²SCAN of a compound with moments on an open d shell can be several times too narrow."]}, "run_times": {"this_property": ["HSE06 single point with band energies (14 atoms, 36 k-points, bands at 11 k-points, spin-polarised): 90 s on 16 vCPUs (AMD EPYC).", "r²SCAN single point with independent-particle optics, 2 runs (14 atoms, 180 k-points, spin-polarised): 54 s (1 k-point for the optics, 50 empty bands) and 26 min (84 empty bands) on 16 vCPUs (AMD EPYC).", "Together these used 7.6 vCPU-hours."]}}